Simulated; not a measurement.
{"formula": "Ce2I3Cl2", "space_group": "C2/m", "property": "refractive index and optical absorption", "method": {"name": "r²SCAN+U by independent particles, moved to HSE06's gap, without excitons, local fields, phonons or spin–orbit coupling", "program": "dft", "known_error": "We have no test on magnets, and in our tests on 54 other crystals with direct gaps over 1.2 eV, it missed the refractive index measured below the gap by 3% on average."}, "notes": ["Spin–orbit coupling, which is left out, splits a partly filled f shell, and may change the gap and this spectrum markedly.", "The onsets share the error of HSE06's gap. We have no test on such magnets, and in our tests on 44 magnetic insulators of 3d metals HSE06 missed the measured gap by 0.7 eV on average.", "The remaining notes are on the crystal's structure and ground state.", "In our tests on UO₂, CeO₂ and CeF₃, the gap in r²SCAN+U was about 1 to 3 eV too narrow (against the measured gaps in Chen and Kaltsoyannis, J. Phys. Chem. C 126, 11426, 2022; Lukens et al., Chemical Science, 2023; and Itoh et al., Journal of Luminescence, 2009).", "r²SCAN+U can choose the wrong magnetic order, or give one to a crystal that really has none."], "caution": "Some of these results are doubtful; see the notes after them.", "values": {"refractive_index_at_long_wavelengths": 2.41, "electronic_permittivity": 5.82, "refractive_index_at_589_nm": 1.91, "refractive_index_at_589_nm_by_polarisation": {"along b": 1.69, "nearly perpendicular to the bc plane": 1.89, "at 4° from c": 2.13}, "birefringence_at_long_wavelengths": 0.926, "birefringence_at_589_nm": 0.439, "abbe_number": null, "onset_of_direct_absorption_at_1_per_μm_eV": 0.98, "onset_above_band_gap_eV": 0.01, "onset_of_direct_absorption_at_10_per_μm_eV": 0.98, "direct_absorption_at_589_nm_per_μm": 1.5, "efficiency_of_an_ideal_solar_cell_0.5_μm_thick_by_direct_absorption_percent": 26.3}, "structure": {"cell": {"a": 14.405, "b": 4.364, "c": 8.359, "beta": 104.12}, "sites": [["Ce", "4i", 0.3189, 0, 0.7986], ["I", "2a", 0, 0, 0], ["I", "4i", 0.1308, 0, 0.4649], ["Cl", "4i", 0.3045, 0, 0.1509]], "relaxed_in": "r²SCAN+U (U = 1 eV on Ce)", "starting_structure": "a calculated one from the Alexandria database"}, "ground_state": {"method": "r²SCAN+U", "program": "dft", "energy_above_hull_meV_per_atom": 15, "magnetic_order": "antiferromagnetic", "kind_of_order_is_decided_in_this_method": false}, "notes_on_the_results": {"notes": ["Every transition is moved up by 0.74 eV, which makes the least direct gap 0.98 eV, as in HSE06. That is also its band gap, to within 0.02 eV. The calculated cell, of 14 atoms, is nearly 2 copies of a smaller one, whose bands it folds together, so the least direct gap here may be an indirect gap of that smaller cell.", "The transition across r²SCAN+U's least direct gap is weak: its Kane energy 2|p|²/m is 0.02 eV, as a mean over polarisations. No transition at that point up to 3.0 eV higher has a mean Kane energy of 1 eV. But absorption is strong just above that gap, so the transition across the least direct gap doesn't describe the edge.", "Some polarisation reaches 1 per μm at 0.98 eV, and at 1.30 eV all of them do, a spread of 0.32 eV. The first polarisation lies along b and the last at 8° from c, 88° apart.", "Up to 8 eV, the mean ε₂, smoothed by 0.1 eV, has peaks of 1.1 at 1.7 eV, 0.47 at 3.2 eV and 6.5 at 6.7 eV.", "Light of 589 nm lies above the direct gap, so the index there is the real part of a complex one, which we haven't tested and which can change fast with the wavelength. The mean index rises by 0.1978 from 656 to 486 nm, for an Abbe number of 4.7, which doesn't count, since the crystal absorbs at or near those wavelengths.", "Sunlight (AM1.5G) offers 50.0 mA/cm² above the band gap of 0.97 eV, of which a film 500 nm thick on a mirror, with no reflection at its front, absorbs 42.3. With only the radiative loss of a perfect absorber with that gap, a film's efficiency would be 26.3%. That is as uncertain as the absorption near the edge.", "The shift exceeds the gap that it corrects, so the strength of the absorption near the edge is uncertain. Where that absorption is strong, the index is uncertain too, even at long wavelengths. In a magnet one shift for all transitions is crude, and those within an ion's own shell, which colour many such crystals, are missing. Its magnetic order, with its orbitals, has less symmetry than the given structure, and so adds to any difference between polarisations. Domains, or warmth, would average that part out. If p, d or f levels of I form a band edge, spin–orbit coupling mixes them, which can brighten a weak or forbidden transition, though not one that parity forbids, and can shrink the spread between polarisations. r²SCAN+U misplaces the f levels of Ce, so the transitions from or to them are unreliable.", "The remaining notes are on the crystal's structure and ground state.", "The magnetic order is undecided, since the lowest states are too close to rank with confidence.", "The gap depends on the order: in r²SCAN+U and on the same k-points, another state, with a net moment of 3.0 μB per formula unit, has a gap that is 0.08 eV narrower.", "A distortion to a lower symmetry shifts atoms by up to 0.08 Å, which is averaged out in the structure that is given."]}, "run_times": {"this_property": ["HSE06 single point with band energies, with its SCF unconverged, 2 runs (14 atoms, 3×3×3 k-mesh, spin-polarised): 1.9 min (bands at 8 k-points) and 2.6 min (bands at 7 k-points) on 32 vCPUs (Intel Xeon).", "HSE06 single point with band energies, 3 runs (14 atoms, 3×3×3 k-mesh, spin-polarised): from 77 min to 2.4 h (both of those: bands at 8 k-points) on 32 vCPUs (Intel Xeon), summing to 6.1 h.", "PBEsol+U single point, 2 runs (14 atoms, 8 k-points, spin-polarised): 82 s to 16 min each on 4 vCPUs (Intel Xeon).", "PBEsol+U search for the lowest filling of the orbitals (14 atoms, 8 k-points, spin-polarised, light settings): 4.7 min on 4 vCPUs (Intel Xeon).", "r²SCAN+U single point with independent-particle optics, 2 runs (14 atoms, 80 k-points, spin-polarised): 7.2 min (1 k-point for the optics, 68 empty bands) and 71 min (135 empty bands, k·p interpolation between the k-points) on 16 vCPUs (Intel Xeon).", "Together these used 219 vCPU-hours."]}}